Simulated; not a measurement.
{"formula": "K8HBr3Cl4", "space_group": "R-3m", "property": "orbital make-up of the electronic states", "method": {"name": "r²SCAN+rVV10, with Löwdin's projections of the states", "program": "our DFT code", "known_error": "In our tests on 61 crystals, our DFT code and VASP agreed within 0.05 eV on a centre and 1 point on a share nine times in ten, but another choice of orbitals often changes a share by 10 to 60% of itself, and typically moves a centre by 0.1 eV, or by 0.3 for an early metal's d and 0.7 for a metal's p."}, "notes": ["Our DFT code projects the states on free atoms' orbitals, made orthogonal by Löwdin's method, and our own script averages over energy, so counts and shares are approximate.", "A shell's centre is the mean energy of the middle 80% of its filled states, over all its element's atoms, and its marks are the means around their 10% and 90% points. Its count includes its share of the bonds, so a formally empty shell has one too.", "Energies are from the valence-band top, and states are counted down to −12 eV, or −17 for K 3p, Br 4p and Cl 3p. A shell may have gaps between its marks, so its centre is a mean and needn't be a level. Weight in a distant band can pull a mark far out, and the centre too.", "The shares of the highest filled and the lowest empty state are means over any states that are degenerate with them. Those within 0.3 eV can differ, since a flatter band nearby can outweigh that state.", "These states are calculated without spin–orbit coupling, which would split Br 4p.", "The remaining notes are on the crystal's structure and ground state.", "The gap in r²SCAN+rVV10 is typically 20 to 30% too narrow, by our tests."], "caution": "Some of these results are doubtful; see the notes after them.", "structure": {"cell": {"a": 8.938, "c": 21.878}, "sites": [["K", "6c", 0, 0, 0.2457], ["K", "18h", 0.1607, 0.8393, 0.0844], ["H", "3a", 0, 0, 0], ["Br", "9e", 0.5, 0, 0], ["Cl", "3b", 0, 0, 0.5], ["Cl", "9d", 0.5, 0, 0.5]], "relaxed_in": "r²SCAN+rVV10", "starting_structure": "a calculated one from the Alexandria database"}, "values": {"filled_shells": {"K 3p": {"electrons_per_atom": 6.0, "centre_eV": -12.92, "lower_mark_eV": -13.0, "upper_mark_eV": -12.8}, "H 1s": {"electrons_per_atom": 1.6, "centre_eV": -0.03, "lower_mark_eV": -0.1, "upper_mark_eV": 0.0}, "Br 4p": {"electrons_per_atom": 5.8, "centre_eV": -2.08, "lower_mark_eV": -2.6, "upper_mark_eV": -1.8}, "Cl 3p": {"electrons_per_atom": 5.8, "centre_eV": -2.53, "lower_mark_eV": -2.9, "upper_mark_eV": -2.1}}, "shares_within_0.3_eV_of_the_valence_band_top_percent": {"H 1s": 78, "Br 4p": 2, "Cl 3p": 2, "the rest": 18}, "shares_within_0.3_eV_of_the_conduction_band_bottom_percent": {"H 1s": 7, "Br 4p": 1, "Cl 3p": 1, "the rest": 91}, "shares_of_the_highest_filled_state_percent": {"H 1s": 78, "Br 4p": 3, "Cl 3p": 1, "the rest": 17}, "shares_of_the_lowest_empty_state_percent": {"H 1s": 10, "the rest": 90}}, "ground_state": {"method": "r²SCAN+rVV10", "program": "our DFT code", "energy_above_hull_meV_per_atom": 18, "magnetic_order": "none"}, "notes_on_the_results": {"notes": ["The highest energy at which K 3p holds most of the states is −12.61 eV, and the next band begins 9.45 eV above that.", "The rest of the states lies in shells that aren't named, such as most elements' outer s, or in no orbital, as between the atoms. At the conduction-band bottom it is so large that the named shells are a poor description. Most metals' empty p shells aren't projected on, so their neighbours' counts and shares take in part of that weight."]}, "run_times": {"this_property": ["Our DFT code, r²SCAN+rVV10 single point with density of states (16 atoms, 4×4×4 k-mesh, 8×8×8 k-mesh for the density of states): 29 s on 16 vCPUs (Intel Xeon)."]}}